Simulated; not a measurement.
{"formula": "ZrNi12In3", "space_group": "P4/mmm", "property": "electric field gradients and quadrupole couplings", "method": {"name": "r²SCAN", "program": "our DFT code", "known_error": "In our tests on 74 crystals, none a known magnet or with a U, 83 quadrupole couplings lay typically 10% from the measured ones, but small ones can be far off, and in four salts with nearly degenerate d orbitals Fe's Mössbauer splittings were mostly 1.6 to 3 times too large."}, "notes": ["The gradients are for atoms at rest. Vzz is the tensor's principal value of largest size. A coupling is the size of eQVzz/h, for the isotope's tabulated quadrupole moment Q (Stone, IAEA, INDC(NDS)-0833, 2021). A site's number counts its element's sites in the structure's order.", "Spin–orbit coupling is left out, which can move the gradients at and beside In. In our tests it moved some heavy elements' by next to nothing, and Bi's in Bi₂Se₃ by over half.", "The gradients are those of the magnetic state, whose order, uneven filling of the orbitals or slight distortion can give a site a gradient or an asymmetry that the structure's symmetry forbids. Where it makes a site's atoms differ, the largest is given. An NQR line leaves out the hyperfine field of that order, which would split it."], "caution": "Some of these results are doubtful; see the notes after them.", "values": {"sites": {"Zr": {"Vzz_1e21_V_per_m2": 1.38, "asymmetry": 0.0, "isotope": "91Zr", "quadrupole_coupling_size_MHz": 5.88, "highest_NQR_line_MHz": 1.76}, "Ni1": {"Vzz_1e21_V_per_m2": -4.65, "asymmetry": 0.0, "isotope": "61Ni", "quadrupole_coupling_size_MHz": 18.2, "highest_NQR_line_MHz": 9.11}, "Ni2": {"Vzz_1e21_V_per_m2": -0.4, "asymmetry": 0.0, "isotope": "61Ni", "quadrupole_coupling_size_MHz": 1.55, "highest_NQR_line_MHz": 0.775}, "Ni3": {"Vzz_1e21_V_per_m2": -0.69, "asymmetry": 0.0, "isotope": "61Ni", "quadrupole_coupling_size_MHz": 2.7, "highest_NQR_line_MHz": 1.35}, "Ni4": {"Vzz_1e21_V_per_m2": -2.16, "asymmetry": 0.1, "isotope": "61Ni", "quadrupole_coupling_size_MHz": 8.47, "highest_NQR_line_MHz": 4.24}, "Ni5": {"Vzz_1e21_V_per_m2": -0.69, "asymmetry": 0.06, "isotope": "61Ni", "quadrupole_coupling_size_MHz": 2.71, "highest_NQR_line_MHz": 1.36}, "In1": {"Vzz_1e21_V_per_m2": -0.13, "asymmetry": 0.0, "Vzz_axis": "along c", "isotope": "115In", "quadrupole_coupling_size_MHz": 2.5, "highest_NQR_line_MHz": 0.417}, "In2": {"Vzz_1e21_V_per_m2": -0.05, "asymmetry": 0.0, "Vzz_axis": "along c", "isotope": "115In", "quadrupole_coupling_size_MHz": 0.908, "highest_NQR_line_MHz": 0.151}}}, "structure": {"cell": {"a": 3.709, "c": 14.741}, "sites": [["Zr", "1a", 0, 0, 0], ["Ni", "1c", 0.5, 0.5, 0], ["Ni", "1d", 0.5, 0.5, 0.5], ["Ni", "2h", 0.5, 0.5, 0.2506], ["Ni", "4i", 0, 0.5, 0.1254], ["Ni", "4i", 0, 0.5, 0.375], ["In", "1b", 0, 0, 0.5], ["In", "2g", 0, 0, 0.2506]], "relaxed_in": "r²SCAN", "starting_structure": "a guess, made by putting other elements into a structure that a learned potential had relaxed, and scaling its cell"}, "ground_state": {"method": "r²SCAN", "program": "our DFT code", "energy_above_hull_meV_per_atom": 58, "magnetic_order": "ferromagnetic", "kind_of_order_is_decided_in_this_method": false}, "notes_on_the_results": {"notes": ["At In1, a coarser mesh of k-points changes the gradient by 13%.", "By Löwdin's projections, In1's p orbital along the axis of Vzz holds 0.85 electrons, and the two across it 0.86 each on average; In2's p orbital along the axis of Vzz holds 0.88 electrons, and the two across it 0.86 each on average. These counts move charge from anions to cations, so they compare only between sites with like neighbours, and to about 0.03 electron. In our tests an imbalance of under 0.2 electron followed the gradient poorly.", "The gradient at Ni1, Ni2, Ni3, Ni4 and Ni5 is less sure than the known error says. In our repeats of gradients over 0.3 × 10²¹ V/m² that passed our other checks, our DFT code's and VASP's sizes differed by over a quarter at 17 of 48 sites of Ni and 12 of 44 of Ir, against 4% of all others.", "At Zr, Ni1, Ni2, Ni3, Ni4 and Ni5, a coarser mesh of k-points may change the gradient by up to a quarter, or by 0.04 × 10²¹ V/m² where it is small.", "The remaining notes are on the crystal's structure and ground state.", "The magnetic order is undecided, since the lowest states are too close to rank with confidence. DFT often gives a metal weak moments that the real one lacks, so this one's may not be real."]}, "run_times": {"this_property": ["Our DFT code, r²SCAN single point with electric field gradients, 2 runs (16 atoms, spin-polarised): 86 s (484 k-points) and 1.9 min (864 k-points) on 16 vCPUs (Intel Xeon).", "Our DFT code, r²SCAN single point (16 atoms, 1,296 k-points, spin-polarised): 2.6 min on 16 vCPUs (Intel Xeon).", "Together these used 94 vCPU-minutes."]}}